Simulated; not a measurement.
{"formula": "ThPoSe", "space_group": "Pnma", "property": "relaxed structure and formation energy", "method": {"name": "r²SCAN+rVV10", "program": "our DFT code", "known_error": "On compounds with a large volume per atom in our tests, it missed measured formation enthalpies by 0.06 eV per atom and volumes by 1.7% on average."}, "notes": ["A learned potential took the relaxation's first steps, and DFT finished it. No distortion of lower symmetry was looked for, except any that an order of spins or orbitals brings, so the crystal may be unstable against one.", "The hull is built from a list of measured and predicted phases of these elements, in the same method. Most of those were relaxed by a learned potential and then loosely by DFT, which in a few left the potential's cell as it was.", "In our tests the cohesive energies of Th to Cm missed by up to 1 eV per atom.", "Without spin–orbit coupling, which lowers free atoms of Tl, Pb, Bi and Po, the cohesive energy is too high.", "The density takes Po's mass number as 209.", "Our list of phases has no other structure of this formula, so none was compared.", "Nearly all the compounds of Po from which the hull is built are copies of like elements' compounds, so a missing competing phase is likelier than usual.", "Without spin–orbit coupling, the gap in r²SCAN+rVV10 of a compound of Pb, Bi or Po can be far wider than the real one, as it is in PbTe and Bi₂Te₃.", "With spin–orbit coupling a gap in r²SCAN+rVV10 is usually too narrow, so it needn't be nearer the real one than the gap without."], "caution": "Some of these results are doubtful; see the notes after them.", "values": {"formation_energy_eV_per_atom": -1.633, "energy_above_hull_meV_per_atom": 0, "cohesive_energy_eV_per_atom": 5.47, "band_gap_eV": 0.27, "gap_is_direct": true, "least_direct_gap_eV": 0.27, "density_g_per_cm3": 9.87, "volume_Å3_per_atom": 29.17, "magnetic_order": "none", "formation_energy_with_spin_orbit_eV_per_atom": -1.571, "band_gap_with_spin_orbit_eV": 0.0, "states_at_fermi_level_with_spin_orbit_per_eV_per_atom": 0.06, "dimensions_of_bonding": 3, "is_polar": false, "nearest_neighbours_Å": {"Th–Se": 2.99, "Th–Po": 3.39}, "neighbours": {"Th": "4 Se (3 at 2.99 and 1 at 3.07 Å) and 5 Po (1 at 3.39, 2 at 3.40 and 2 at 3.45 Å)", "Po": "5 Th (1 at 3.39, 2 at 3.40 and 2 at 3.45 Å)", "Se": "4 Th (3 at 2.99 and 1 at 3.07 Å) [SeTh₄ tetrahedron, angles 100 to 120°]"}, "shortest_distances_of_other_pairs_Å": {"Po–Po": 3.82}, "lowest_mixture_of_other_formulas": [{"formula": "ThPo2", "space_group": "Immm", "share_of_atoms": 0.5, "formation_energy_eV_per_atom": -1.073, "structure_is_by_analogy": true}, {"formula": "ThSe2", "space_group": "Pnma", "share_of_atoms": 0.5, "formation_energy_eV_per_atom": -2.036, "structure_is_from": "the Materials Project"}], "energy_above_that_mixture_meV_per_atom": -78}, "structure": {"cell": {"a": 8.134, "b": 4.593, "c": 9.37}, "sites": [["Th", "4c", 0.2157, 0.25, 0.1258], ["Po", "4c", 0.4704, 0.25, 0.839], ["Se", "4c", 0.3542, 0.25, 0.4311]], "relaxed_in": "r²SCAN+rVV10", "before_relaxation": {"source": "a guess, made by putting other elements into another crystal's structure, with its cell estimated from like compounds, by learned potentials and a fit to DFT's volumes", "space_group": "Pnma", "cell": {"a": 8.131, "b": 4.573, "c": 9.434}, "sites": [["Th", "4c", 0.2187, 0.25, 0.1273], ["Po", "4c", 0.4714, 0.25, 0.8375], ["Se", "4c", 0.3542, 0.25, 0.432]]}}, "notes_on_the_results": {"notes": ["The values with spin–orbit coupling rest on a further run, with no atom moved. All the others leave it out. In our tests on ThN and ThTe, the coupling raised the formation energy by 0.01 eV per atom in our DFT code, but by 0.06 and 0.03 in VASP. The states at the Fermi level that it has with the coupling are averaged over about 0.1 eV.", "With a gap as narrow as this crystal's, r²SCAN+rVV10 can put the wrong valley lowest, as it does in Ge.", "Through its 4 Se, Th shares edges with 2 Th, and corners with 8 Th (Th–Se–Th 100 to 120°). That count leaves out Po.", "The formation energy is relative to fcc Th, simple cubic Po and trigonal Se.", "The relaxed crystal is itself among the listed phases, one built by analogy with a form of UTeSe.", "Polonium and thorium have no stable isotopes, so this crystal is radioactive.", "No moments survive from a start with parallel spins.", "The band gap is direct, at Γ.", "With spin–orbit coupling it has no gap, as the valence and conduction bands overlap by at least 0.02 eV."]}, "run_times": {"relaxation_and_ground_state": ["The learned potential PET-MAD, first guess at the structure, which DFT may not use (12 atoms): 10 s on 4 vCPUs (Intel Xeon).", "Our DFT code, r²SCAN+rVV10 single point, 6 runs (12 atoms): from 15 s (32 k-points, light settings) to 57 s (45 k-points, spin-polarised) on 4 vCPUs (Intel Xeon), summing to 4.0 min.", "Our DFT code, r²SCAN+rVV10 relaxation (12 atoms, 60 k-points, 6 steps): 45 s on 16 vCPUs (Intel Xeon).", "Our DFT code, r²SCAN+rVV10 single point with band energies (12 atoms, 72 k-points, bands at 87 k-points): 25 s on 16 vCPUs (Intel Xeon).", "Our DFT code, r²SCAN+rVV10 single point with band energies, 2 runs (12 atoms, 72 k-points): 35 s (bands at 7 k-points) and 41 s (bands at 4 k-points) on 4 vCPUs (Intel Xeon).", "Our DFT code, r²SCAN+rVV10+SOC single point with band energies (12 atoms, 32 k-points, bands at 13 k-points): 87 s on 16 vCPUs (Intel Xeon).", "Our DFT code, r²SCAN+rVV10+SOC single point with density of states (12 atoms, 72 k-points, 576-point k-mesh for the density of states): 7.1 min on 16 vCPUs (Intel Xeon).", "Together these used 2.9 vCPU-hours."]}}